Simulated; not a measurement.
{"formula": "TiCo", "space_group": "Pm-3m", "property": "magnetocrystalline anisotropy and orbital moments", "method": {"name": "r²SCAN with spin–orbit coupling, by second variation with a local stand-in for r²SCAN's exchange–correlation kernel in the spins' response", "program": "dft", "known_error": "On 20 ferromagnetic metals in our tests, given their measured structures and orders, it had the measured easy direction for 15 and the anisotropy constant within a factor of two for 10, but another order can reverse its sign."}, "notes": ["The finest k-mesh has 5,488 points, with 43 empty bands and a smearing of 0.1 eV.", "By its cubic symmetry the crystal has no anisotropy of second order.", "The remaining notes are on the crystal's structure and ground state.", "r²SCAN can give a metal moments that are too large, or that the real one lacks, and can choose the wrong order."], "caution": "Some of these results are doubtful; see the notes after them.", "structure": {"cell": {"a": 2.988}, "sites": [["Ti", "1a", 0, 0, 0], ["Co", "1b", 0.5, 0.5, 0.5]], "relaxed_in": "r²SCAN", "starting_structure": "a calculated one from the Open Quantum Materials Database"}, "values": {"anisotropy_constant_MJ_per_m3": null}, "ground_state": {"method": "r²SCAN", "program": "dft", "energy_above_hull_meV_per_atom": 0, "magnetic_order": "ferromagnetic"}, "notes_on_the_results": {"notes": ["The cell in which it was calculated lacks the crystal's cubic symmetry, so the constant below is only that cell's error, and isn't given as a value.", "Spin–orbit coupling is added to the collinear state by second variation. In r²SCAN the spin moments within atomic spheres are Ti −0.28, Co 1.41 μB. The net spin moment gives μ₀M = 0.39 T.", "The easy axis comes out as b. Spins at right angles to it, along a, cost 0.0001 meV per magnetic atom more, so K = 0.0004 MJ/m³, to within about 0.0028 from the k-points and their smearing. K is too near its error, so which direction is easier isn't settled.", "In meV per magnetic atom, the energy along a less that along b is made of +0.0001 from spin–orbit coupling in second variation and +0.0000 from the dipolar fields of every atom's moment (without a sample's shape). Half the change in each element's spin–orbit energy is Ti +0.0001, Co +0.0000. That splits what two elements cause together equally between them, and would add up to the first part if second order were exact.", "Orbital moments within atomic spheres, in second variation, with the spins along b and then along a, and positive where parallel to the atom's spin: Ti −0.010 and −0.010; Co 0.039 and 0.039 μB.", "The anisotropy field 2|K|/M would be 0.0025 T and the hardness 0.06, but no field, magnetic hardness or energy product is given as a value, since K's sign isn't settled.", "The DFT code's own check of how the spins respond is poor here, so second variation may be far off a self-consistent result.", "The remaining notes are on the crystal's structure and ground state.", "The crystal's relaxation began in space group Pmma with 4 atoms in the primitive cell, and ended within 0.03 Å of the higher symmetry of space group Pm-3m."]}, "run_times": {"this_property": ["r²SCAN single point with force-theorem magnetic anisotropy, 2 runs (4 atoms, 686 k-points, spin-polarised): 68 s and 2.5 min (5,488-point k-mesh for the non-self-consistent bands) on 4 vCPUs (Intel Xeon).", "pymatgen, Ewald sums of magnetic dipoles: 1 s on 4 vCPUs (AMD EPYC).", "Together these used 15 vCPU-minutes."]}}